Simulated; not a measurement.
{"formula": "Cu15Si4", "space_group": "I-43d", "property": "optical response and colour of a metal", "method": {"name": "r²SCAN", "program": "dft", "known_error": "In our tests on 21 metals, its reflectance near 633 nm missed the measured one by 4 percentage points in the median, but by 19 to 28 in copper, TiN and AuAl₂, and in an earlier test by 38 in VN."}, "notes": ["The spectrum is that of independent particles, without local fields or spin–orbit coupling. The free electrons' damping isn't calculated, but taken as 0.1 eV. The transitions between bands are smeared by 0.1 eV, and their lifetimes, which would smooth peaks and dips, are left out.", "A reflectance is a flat surface's at normal incidence, and the colour is that of its mirror reflection in daylight. They and ε are means over polarisations. The film is free-standing and has that mean ε, and the sunlight is AM1.5G. The sphere is far smaller than the wavelength, and a value for a range is a mean over photon energy.", "r²SCAN puts the filled d bands of Cu too high, so any transitions from them begin too low, in a true metal by some tenths of an eV.", "The lowest plasmon is taken as the first energy at which ε₁ rises through zero with an ε₂ under 2, or under 5 if that zero is sharp. The strongest peak of energy loss can lie far higher. Over 8 eV ε₁ often grazes zero, so the plasmon can be many eV wide, and another zero could have counted. Its energy hasn't been tested against measurement."], "structure": {"cell": {"a": 9.613}, "sites": [["Cu", "12a", 0.375, 0, 0.25], ["Cu", "48e", 0.0388, 0.3874, 0.1626], ["Si", "16c", 0.2059, 0.2059, 0.2059]], "relaxed_in": "r²SCAN", "starting_structure": "a measured one from the Crystallography Open Database"}, "values": {"unscreened_plasma_energy_of_free_electrons_eV": 4.23, "lowest_plasmon_eV": 17.16, "interband_onset_eV": null, "reflectance_percent": {"450 nm": 54, "550 nm": 55, "633 nm": 56, "650 nm": 57}, "permittivity_at_633_nm": {"ε1": -4.6, "ε2": 16}, "interband_ε2": {"0.5 eV": 119, "0.75 eV": 77, "1 eV": 46, "1.25 eV": 26, "1.5 eV": 18, "2 eV": 16, "3 eV": 12, "5 eV": 6.1}, "plasmonic_quality_−ε1/ε2_at_633_nm": 0.29, "colour_CIELAB": {"L*": 79, "a*": 1, "b*": 0, "C*": 1}, "sunlight_absorbed_by_an_opaque_piece_percent": 34, "daylight_through_a_10_nm_film_percent": 27, "absorption_of_a_small_sphere_in_water_um2_per_um3": {"400 to 700 nm": 18, "700 to 1350 nm": 4.7}, "mean_interband_ε2_from_800_to_2500_nm": 52}, "ground_state": {"method": "r²SCAN", "program": "dft", "energy_above_hull_meV_per_atom": 2, "magnetic_order": "none"}, "notes_on_the_results": {"notes": ["The DFT code found the electrons' ground state again for the spectrum, with its own PAW datasets, at the structure that an earlier build had relaxed. The spectrum's ε₁ includes, at each photon energy, the part from the empty bands above those that are summed, and from the atoms' cores where their datasets allow that.", "With the transitions between bands, the lowest plasmon lies at 17.16 eV, where the mean ε₁ rises through zero and ε₂, with the free electrons' part, is 0.92.", "The mean ε₂ of the transitions between bands is already over 1 at 0.3 eV, the lowest energy that is looked at, so no onset is given. A clear window, in which it stays under 1 just above the plasmon, is looked for only where the plasmon lies under 5 eV.", "The absorption of a small sphere of it in water has no strong, clear peak between 0.5 and 5 eV, but rises to 78 μm² per μm³ by 5 eV. The sphere's plasmon needs ε₁ near −3.5 and a small ε₂."]}, "run_times": {"this_property": ["r²SCAN single point with independent-particle optics (38 atoms, 6×6×6 k-mesh, 150 empty bands, k·p interpolation between the k-points): 1.9 min on 16 vCPUs (Intel Xeon)."]}}